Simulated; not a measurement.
{"formula": "NbS2", "space_group": "P6_3mc", "property": "plasma frequency and Fermi velocity", "method": {"name": "r²SCAN+rVV10", "program": "The DFT code and BoltzTraP2 26.3.1", "known_error": "In our tests on 28 metals, its plasma frequencies missed the measured ones by 13% in the median and were mostly too high, most of all in the magnets Fe and FeSn, at 1.7 and 2.6 times the measured."}, "notes": ["BoltzTraP2 interpolated the bands from 1243 irreducible k-points. The sums over the Fermi surface are at 300 K, without spin–orbit coupling. The plasma frequency is Drude's, unscreened. All electrons are taken to have one mean free path λ, which isn't calculated. Correlations that make electrons heavier are left out.", "These are the figures of the magnetic order that is given, and can change much with that order.", "The remaining notes are on the crystal's structure and ground state.", "r²SCAN+rVV10 can give a metal moments that are too large, or that the real one lacks, and can choose the wrong order."], "caution": "The crystal's structure or ground state is in some doubt; see the notes after the results.", "values": {"plasma_frequency_eV": 1.74, "rms_fermi_velocity_1e5_m_per_s": 2.07, "resistivity_times_mean_free_path_1e-16_ohm_m2": 44.7, "lowest_plasma_frequency_eV": 1.26, "highest_plasma_frequency_eV": 1.94, "resistivity_times_mean_free_path_along_best_axis_1e-16_ohm_m2": 34.7, "resistivity_times_mean_free_path_along_worst_axis_1e-16_ohm_m2": 105, "spin_polarisation_of_current_percent": 39}, "structure": {"cell": {"a": 3.344, "c": 24.356}, "sites": [["Nb", "2b", "1/3", "2/3", 0], ["Nb", "2b", "1/3", "2/3", 0.2485], ["S", "2a", 0, 0, 0.0638], ["S", "2a", 0, 0, 0.4358], ["S", "2b", "1/3", "2/3", 0.6846], ["S", "2b", "1/3", "2/3", 0.8126]], "relaxed_in": "r²SCAN+rVV10", "starting_structure": "a calculated one from the Alexandria database"}, "ground_state": {"method": "r²SCAN+rVV10", "program": "dft", "energy_above_hull_meV_per_atom": 0, "magnetic_order": "ferromagnetic", "kind_of_order_is_decided_in_this_method": false}, "notes_on_the_results": {"notes": ["The plasma frequency is 1.94 eV in the ab plane and 1.26 along c, with a root mean square of 1.74.", "The resistivity times λ is 34.7 × 10⁻¹⁶ Ω m² in the ab plane and 105 along c, with a harmonic mean of 44.7.", "The mean plasma frequency is 1.45 eV for the majority spin and 0.96 eV for the minority spin, which add in squares. In these sums the two spins have 0.06 and 0.47 states per eV and atom, with root-mean-square velocities of 5.04 and 1.22 × 10⁵ m/s. With one relaxation time, the current's spin polarisation is 39%, in favour of the majority spin.", "The remaining notes are on the crystal's structure and ground state.", "The crystal's relaxation moved far from the starting structure.", "The crystal's relaxation began in space group C222_1 with 12 atoms in the primitive cell, and didn't keep that symmetry, though it ended within 0.03 Å of some that it had lacked.", "The magnetic order is undecided, since the lowest states are too close to rank with confidence."]}, "run_times": {"this_property": ["r²SCAN+rVV10 single point with band energies, 6 runs (12 atoms, 450 k-points, spin-polarised): from 64 s (bands at 170 k-points) to 94 s (bands at 320 k-points) on 16 vCPUs (AMD EPYC), summing to 8.2 min.", "BoltzTraP2, band interpolation and Boltzmann transport, 3 runs (12 atoms, 10 bands): from 4 s (170 irreducible k-points) to 7 s (1,243 irreducible k-points) on 4 vCPUs (AMD EPYC), summing to 16 s.", "Together these used 2.2 vCPU-hours."]}}